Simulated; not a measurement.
{"formula": "MgO", "space_group": "Fm-3m", "property": "point defect", "of": {"defect": "Zr on Mg's site"}, "method": {"name": "HSE06 supercell at one k-point, with the atoms relaxed from where r²SCAN left them after a search in PBEsol, and corrected for its size, with r²SCAN's changes of energy in a larger supercell of 160 atoms", "program": "VASP 6.6.1, with our DFT code for the band gap and the permittivities, and pydefect 0.10.1 for the correction", "known_error": "Twelve levels of V to Ni in five semiconductors, none an oxide or halide, lay 0.2 eV too near the valence band on average and up to 0.75; those tests had no larger supercell, no relaxation in the hybrid and no 4d or 5d guest. This method failed a later check on impurities of many sorts, though it would have passed without the cases in Ge. It missed 11 of 52 measured levels, and we allowed at most a fifth. With each missed one put at a band edge, it was off by 17% of the gap on average, and a guess of mid-gap by 24%. That leaves out 54 more, which it hadn't settled or hadn't been run for. Of the 33 in hosts other than Ge it missed 2, and was off by 9%, against that guess's 24%."}, "notes": ["Where Zr has a partly filled d or f shell, its levels are less sure, since its starting structures and spins come from semilocal functionals, and a hybrid too can misplace such a shell.", "Each charge's spin was chosen at a k-point that splits degenerate levels, and in PBEsol unless another came close there, so a higher one may be the true one. Only the nearest neighbours are listed, so longer bonds may be left out.", "The remaining notes are on the crystal's structure and ground state.", "The gap in r²SCAN is typically 20 to 30% too narrow, by our tests."], "caution": "Some of these results are doubtful; see the notes after them.", "values": {"host_band_gap_eV": 6.54, "stable_charges": [2, 1, 0], "transition_levels": [{"charges": "+2/+1", "above_valence_band_eV": 4.89, "below_conduction_band_eV": 1.65}, {"charges": "+1/0", "above_valence_band_eV": 5.86, "below_conduction_band_eV": 0.68}], "capture_of_a_carrier": {"charge_before": 1, "captures": "hole", "zero_phonon_line_eV": 4.89, "relaxation_energy_eV": 1.25, "mean_phonon_energy_meV": 81, "huang_rhys_factor": 15.4, "classical_barrier_to_nonradiative_capture_eV": 2.64, "emission_peak_if_radiative_eV": 3.64, "emission_width_at_300_K_eV": 0.79}}, "structure": {"cell": {"a": 4.204}, "sites": [["Mg", "4a", 0, 0, 0], ["O", "4b", 0.5, 0.5, 0.5]], "relaxed_in": "r²SCAN", "starting_structure": "a measured one from the Crystallography Open Database"}, "ground_state": {"method": "r²SCAN", "program": "our DFT code", "energy_above_hull_meV_per_atom": 0, "magnetic_order": "none"}, "notes_on_the_results": {"notes": ["Charges from +2 to −2 were calculated, in a supercell of 78 atoms whose images lie 9.9 Å apart. There, at one mean-value k-point, away from Γ, VASP relaxed 18 defect structures with PBEsol, and then, with r²SCAN, the best at each charge that the defect held. A relaxation stops, often at its first step in the second functional, once it is predicted to gain under 4 meV more in the first or 8 meV in the second, and that gain is counted. One that runs out of steps may have up to 50 meV left. The size correction (after Kumagai and Oba) uses a static permittivity of 9.8.", "VASP then relaxed the perfect cell and six of the defect's structures in HSE06, on the same lattice. The perfect cell's atoms hardly moved. The valence-band top is the perfect cell's highest level, moved by r²SCAN's step from its k-point to the true top, and the gap of 6.5 eV is HSE06's by our DFT code.", "With r²SCAN, VASP also relaxed the states that are stable or nearly so in a larger supercell, of 160 atoms whose images lie 12.6 Å apart, and corrected them likewise. That changed their energies by −0.09 eV at +2, −0.04 eV at +1, −0.02 eV at 0 and −0.03 eV at −1. HSE06 wasn't run in that cell, and its energies at those charges are given the same changes.", "As the Fermi level rises through the gap, the defect's charge goes from +2 to +1, then 0. (+2/+1) lies 4.89 eV above the valence-band top and 1.65 eV below the conduction-band bottom. (+1/0) lies 5.86 eV above the valence-band top and 0.68 eV below the conduction-band bottom. No negative state was found to be stable in the gap (though the crossing (0/−1) lies only 0.20 eV inside the conduction band).", "Counting from the valence-band top, the study from r²SCAN's energies, in the same gap, has (+2/+1) at 4.95 eV; (+1/0) at 5.89 eV.", "At a charge of +2, it has 6 O at 2.08 Å, where Mg had 6 O at 2.10 Å. At a charge of +1, with one unpaired electron and 87% of the atoms' spin on one Zr, it has 6 O at 2.10 to 2.19 Å, where Mg had 6 O at 2.10 Å. At a charge of 0, with two unpaired electrons and 89% of the atoms' spin on one Zr, it has 6 O at 2.21 to 2.27 Å, where Mg had 6 O at 2.10 Å.", "The defect's own relaxation in HSE06 gained 0.01 eV at +2, 0.02 eV at +1, 0.03 eV at 0, 0.02 eV at −1 and 0.02 eV at −2.", "At a charge of +1 the defect can capture a hole from the valence-band top, which frees 4.89 eV. The atoms then move, by 1.0 amu^½ Å in mass-weighted distance, and give 1.25 eV to phonons, so the emission peaks at 3.64 eV. Of that relaxation, 0.50 eV is the correction for the cell's size, mostly for the ions' polarisation beyond it. The motion and its forces are only those within the cell. By the forces that set off that motion, the phonons' mean energy is 81 meV, and so the Huang–Rhys factor is 15. That makes the band 0.75 eV wide at half its height in the cold, and 0.79 eV at 300 K. The two states' parabolas cross 2.6 eV up, which is the classical barrier to capture without light. Any error in HSE06's gap passes into these energies. Stiff modes rule the phonons' mean energy, so the Huang–Rhys factor is a lower bound. This isn't the light of a transition within Zr's own d or f shells, which wasn't calculated. In our one test, HSE06 put the emission of C in GaN 0.6 eV too low.", "HSE06 often makes so wide a gap too narrow, by a few tenths of an eV or, in the widest, by over 2 eV, so levels may lie further from one edge or both than is given, and one just inside the true gap may be missed.", "The functionals r²SCAN and HSE06 agree that this defect can turn positive (a donor level), and that it is stable at a charge of +2, +1 and 0. A level counts here however deep it is, and needn't dope the crystal. Of the levels that can be compared, (+2/+1) differs most: r²SCAN and HSE06 put it 76% and 75% of the way up their gaps, and differ by 1% of the gap. These results aren't independent: the hybrid starts from r²SCAN's structures and spins and tries no other charge, and r²SCAN takes HSE06's band edges. The defect wasn't calculated in DD-RSH-CAM.", "Across a series of dopants on Mg's site in this crystal, r²SCAN and HSE06 mostly agree on the trend of the levels that both give as values. Among 6 dopants, 26 pairs of those levels have the same charges and lie at least 5% of the gap apart in some functional, and both put 25 of these pairs in the same order. That leaves out any level that one of them doesn't settle, on which they may agree less. On whether a dopant can turn positive, negative, both or neither anywhere in the gap, they agree for 7 of the 9 whose stable charges both give. DD-RSH-CAM has too few of those levels to be compared.", "The remaining notes are on the crystal's structure and ground state.", "Learned potentials relaxed some other structures of this formula and put them higher, and DFT didn't calculate them, so one may still be lower."]}, "run_times": {"this_property": ["Our DFT code, r²SCAN single point (2 atoms, 8×8×8 k-mesh): 4 s on 4 vCPUs (Intel Xeon).", "Our DFT code, HSE06 single point (2 atoms, 7×7×7 k-mesh): 2 s on 16 vCPUs (Intel Xeon).", "Our DFT code, r²SCAN single point with band energies (2 atoms, 10×10×10 k-mesh, bands at 4 k-points): 6 s on 4 vCPUs (Intel Xeon).", "Our DFT code, r²SCAN DFPT Γ-point phonons, permittivity and Born charges with their ground state (2 atoms, 8×8×8 k-mesh, further k-points of its own for the field's response): 7 s on 4 vCPUs (Intel Xeon).", "pydefect, finite-size charge corrections, 28 runs: 2 to 4 s each on 4 vCPUs (AMD EPYC), summing to 75 s.", "Its runs, timed or not, include those on the perfect crystal, and the semilocal search for the defect's structures."]}}